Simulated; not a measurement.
{"formula": "RbAg3Cd(CN)6", "space_group": "P312", "property": "second-order optical susceptibility", "method": {"name": "r²SCAN perturbation theory to third order, for the electrons at low frequency with the ions held", "program": "The DFT code, with our own scripts for the figures over directions", "known_error": "In our tests on 17 crystals with gaps over 1.5 eV in r²SCAN, a main entry was typically 15% from the one measured with infrared light and at worst 3 times it, in NaNO₂, and small entries were far rougher."}, "notes": ["The response has local fields but no excitons, and keeps r²SCAN's own gap, which is about 2.9 eV on its k-mesh, though a mesh can miss the band edges.", "d is half of χ⁽²⁾, in Voigt's notation with x along a and z along c. Symmetry, and Kleinman's at low frequency, gives the entries that aren't listed, and all change sign in the inverted crystal.", "A powder's d is Kurtz and Perry's root mean square over orientations, which ignores phase matching. The largest d is a size, without its sign.", "Miller's ratio is the powder's d over the cube of the mean linear susceptibility.", "The CN groups are held in one orientation here. In a real crystal such groups often turn or are disordered, which can average their share of the effect away.", "A direction in square brackets is a lattice vector's.", "The remaining notes are on the crystal's structure and ground state.", "The gap in r²SCAN is typically 20 to 30% too narrow, by our tests."], "values": {"powder_d_pm_per_V": 0.1, "largest_d_with_pump_and_harmonic_polarised_alike_pm_per_V": 0.14, "light_polarised_for_that_d": "along [1 −1 0]", "d_pm_per_V": {"d22": -0.14}, "refractive_indices_for_light_polarised": {"across c": 1.656, "along c": 1.707}, "miller_ratio_pm_per_V": 0.017}, "structure": {"cell": {"a": 7.054, "c": 8.305}, "sites": [["Rb", "1a", 0, 0, 0], ["Ag", "3k", 0.8179, 0.1821, 0.5], ["Cd", "1c", "1/3", "2/3", 0], ["C", "6l", 0.3496, 0.0219, 0.7085], ["N", "6l", 0.0708, 0.4073, 0.8271]], "relaxed_in": "r²SCAN", "starting_structure": "a calculated one from the Materials Project"}, "ground_state": {"method": "r²SCAN", "program": "dft", "energy_above_hull_meV_per_atom": 313, "magnetic_order": "none"}, "run_times": {"this_property": ["r²SCAN DFPT Raman tensors and χ⁽²⁾ with their ground state (17 atoms, 48 k-points, 100-point k-mesh for the density and further k-points of its own for the field's response): 4.2 min on 16 vCPUs (Intel Xeon)."]}}